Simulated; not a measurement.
{"formula": "C12H10Eu2O16", "space_group": "P-1", "property": "refractive index and optical absorption", "method": {"name": "r²SCAN+rVV10 by independent particles, moved to HSE06's gap, without excitons, local fields, phonons or spin–orbit coupling", "program": "dft", "known_error": "We have no test on magnets, and in our tests on 54 other crystals with direct gaps over 1.2 eV, it missed the refractive index measured below the gap by 3% on average."}, "notes": ["Spin–orbit coupling, which is left out, splits a partly filled f shell, and may change the gap and this spectrum markedly.", "The onsets share the error of HSE06's gap. We have no test on trivalent europium, whose empty 4f level may set the gap, and in our tests on three chalcogenides of divalent europium, whose gaps start from 4f levels, HSE06 was 1 to 1.5 eV narrower than the measured gap.", "Coordinates of k are in the reciprocal axes of the conventional cell.", "The remaining notes are on the crystal's structure and ground state.", "r²SCAN puts Eu's filled 4f levels too high, which narrows the gap of a compound of divalent Eu or closes it, and its volume can be 5% too small. It also binds trivalent Eu too weakly, by about 0.6 eV for each Eu atom beyond its usual error, in our test against measurement.", "Beside the open 4f shell of trivalent Ce, Eu or Yb, the gap in r²SCAN+rVV10 usually opens at the 4f levels, and was 4 to 8 times too narrow in our tests on five oxides.", "r²SCAN+rVV10 can choose the wrong magnetic order, or give one to a crystal that really has none."], "caution": "The crystal's structure or ground state is in some doubt; see the notes after the results.", "structure": {"cell": {"a": 5.974, "b": 8.687, "c": 8.996, "alpha": 110.21, "beta": 111.67, "gamma": 90.86}, "sites": [["Eu", "2i", 0.2034, 0.1428, 0.3124], ["H", "2i", 0.0185, 0.163, 0.6027], ["H", "2i", 0.1602, 0.7692, 0.5316], ["H", "2i", 0.2936, 0.8627, 0.9712], ["H", "2i", 0.2504, 0.5075, 0.1679], ["H", "2i", 0.3084, 0.7673, 0.7895], ["C", "2i", 0.1897, 0.2041, 0.9337], ["C", "2i", 0.3572, 0.3547, 0.9693], ["C", "2i", 0.363, 0.5045, 0.0962], ["C", "2i", 0.3838, 0.5324, 0.5081], ["C", "2i", 0.4965, 0.3495, 0.8724], ["C", "2i", 0.4817, 0.8105, 0.2545], ["O", "2i", 0.0158, 0.8229, 0.5069], ["O", "2i", 0.0494, 0.1223, 0.778], ["O", "2i", 0.1903, 0.1675, 0.0566], ["O", "2i", 0.2029, 0.819, 0.8456], ["O", "2i", 0.187, 0.4362, 0.4211], ["O", "2i", 0.4199, 0.9261, 0.1995], ["O", "2i", 0.417, 0.6822, 0.6099], ["O", "2i", 0.4883, 0.1826, 0.5981]], "relaxed_in": "r²SCAN+rVV10", "starting_structure": "a measured one from the Crystallography Open Database"}, "values": {"refractive_index_at_long_wavelengths": 1.72, "electronic_permittivity": 2.96, "refractive_index_at_589_nm": 1.78, "refractive_index_at_589_nm_by_polarisation": {"at 40° from a": 1.63, "at 13° from c": 1.78, "at 34° from b": 1.91}, "birefringence_at_long_wavelengths": 0.228, "birefringence_at_589_nm": 0.285, "abbe_number": 10, "onset_of_direct_absorption_at_1_per_μm_eV": 2.78, "onset_above_band_gap_eV": 0.03, "onset_of_direct_absorption_at_10_per_μm_eV": 2.95, "direct_absorption_at_589_nm_per_μm": 0, "efficiency_of_an_ideal_solar_cell_0.5_μm_thick_by_direct_absorption_percent": 7.1}, "ground_state": {"method": "r²SCAN+rVV10", "program": "dft", "energy_above_hull_meV_per_atom": 90, "magnetic_order": "ferromagnetic", "kind_of_order_is_decided_in_this_method": false}, "notes_on_the_results": {"notes": ["Every transition is moved up by 2.47 eV, which makes the least direct gap 2.78 eV, as in HSE06. The band gap in HSE06 is 2.75 eV, and without phonons nothing is absorbed between the two.", "The transition across r²SCAN+rVV10's least direct gap, at the zone-boundary point k = (0.5, −0.5, 0), is forbidden or nearly so: its Kane energy 2|p|²/m is under 0.01 eV. No transition at that point up to 3.0 eV higher has a mean Kane energy of 1 eV.", "Some polarisation reaches 1 per μm at 2.78 eV, and at 2.86 eV all of them do, a spread of 0.09 eV. The first polarisation lies at 26° from a and the last at 37° from c, 67° apart.", "Up to 10 eV, the mean ε₂, smoothed, has 6 peaks, of which the lowest in energy and the most prominent are 0.97 at 3.0 eV, 2.4 at 6.5 eV, 2.2 at 7.0 eV and 1.8 at 8.5 eV.", "Sunlight (AM1.5G) offers 3.5 mA/cm² above the band gap of 2.75 eV, of which a film 500 nm thick on a mirror, with no reflection at its front, absorbs 3.1. With only the radiative loss of a perfect absorber with that gap, a film's efficiency would be 7.1%. That is as uncertain as the absorption near the edge.", "The shift exceeds the gap that it corrects, so the strength of the absorption near the edge is uncertain. Where that absorption is strong, the index is uncertain too, even at long wavelengths. In a magnet one shift for all transitions is crude, and those within an ion's own shell, which colour many such crystals, are missing. Local fields, which are strong in a molecule or a molecular ion, would lower the index most along its bonds, and can halve the birefringence, though they hardly changed a carbonate's. r²SCAN+rVV10 misplaces the f levels of Eu, so the transitions from or to them are unreliable.", "The remaining notes are on the crystal's structure and ground state.", "Its Eu has a moment of about 6 μB, which marks it as trivalent, or nearly so. The real trivalent ion has no moment in its ground state, since its orbital moment, which is left out here, cancels its spin. r²SCAN+rVV10 also puts its one empty majority-spin 4f level at or just above the Fermi level, which closes any real gap or makes it far too narrow.", "The magnetic order is undecided, since the lowest states are too close to rank with confidence.", "The gap depends on the order: in r²SCAN+rVV10 and on the same k-points, another state, with opposed spins and no net moment, has a gap that is 0.06 eV wider."]}, "run_times": {"this_property": ["HSE06 single point with band energies (40 atoms, 24 k-points, bands at 7 k-points, spin-polarised): 2.3 min on 16 vCPUs (AMD EPYC).", "r²SCAN+rVV10 single point with independent-particle optics, 2 runs (40 atoms, 120 k-points, spin-polarised): 3.9 min (1 k-point for the optics, 69 empty bands) and 20 min (122 empty bands) on 16 vCPUs (AMD EPYC).", "Together these used 7.0 vCPU-hours."]}}